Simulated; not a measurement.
{"formula": "Ni5RuZn4", "space_group": "P4/mmm", "property": "orbital make-up of the electronic states", "method": {"name": "r²SCAN, with Löwdin's projections of the states", "program": "our DFT code", "known_error": "In our tests on 61 crystals, our DFT code and VASP agreed within 0.05 eV on a centre and 1 point on a share nine times in ten, but another choice of orbitals often changes a share by 10 to 60% of itself, and typically moves a centre by 0.1 eV, or by 0.3 for an early metal's d and 0.7 for a metal's p."}, "notes": ["Our DFT code projects the states on free atoms' orbitals, made orthogonal by Löwdin's method, and our own script averages over energy, so counts and shares are approximate.", "A shell's centre is the mean energy of the middle 80% of its filled states, over all its element's atoms, and its marks are the means around their 10% and 90% points. Its count includes its share of the bonds, so a formally empty shell has one too.", "In our tests against measurement (in arXiv:1505.05245 and arXiv:2007.11150), r²SCAN put the d states of Zn and Cd 1.6 to 3.2 eV too high.", "Energies are from the Fermi level, and states are counted down to −12 eV, or −17 for Zn 3d. A shell may have gaps between its marks, so its centre is a mean and needn't be a level. Weight in a distant band can pull a mark far out, and the centre too.", "Densities of states are of both spins, and are converged to about 5%, except beside narrow peaks and in dips. Those at the Fermi level are averaged over about 0.1 eV, so beside a steep edge they take in its tail.", "The rest of the states lies in shells that aren't named, such as most elements' outer s, or in no orbital, as between the atoms. Most metals' empty p shells aren't projected on, so their neighbours' counts and shares take in part of that weight."], "caution": "The crystal's structure or ground state is in some doubt; see the notes after the results.", "values": {"filled_shells": {"Ni 3d": {"electrons_per_atom": 9.0, "centre_eV": -1.82, "lower_mark_eV": -3.6, "upper_mark_eV": -0.8}, "Ru 4d": {"electrons_per_atom": 7.3, "centre_eV": -3.26, "lower_mark_eV": -5.4, "upper_mark_eV": -0.6}, "Zn 3d": {"electrons_per_atom": 10.0, "centre_eV": -7.47, "lower_mark_eV": -8.0, "upper_mark_eV": -6.8}}, "states_at_the_fermi_level_per_eV_per_atom": 0.57, "mean_states_per_eV_per_atom_in_ranges_from_the_fermi_level": {"−1.5 to 0 eV": 1.44, "−0.3 to 0 eV": 0.63, "0 to 0.3 eV": 0.54, "0 to 1.5 eV": 0.47}, "shares_at_the_fermi_level_percent": {"Ni 3d": 52, "Ru 4d": 28, "Zn 3d": 1, "the rest": 20}, "states_at_the_fermi_level_per_eV_per_atom_of_its_element": {"Ni 3d": 0.59, "Ru 4d": 1.57, "Zn 3d": 0.011}}, "structure": {"cell": {"a": 2.625, "c": 16.92}, "sites": [["Ni", "1a", 0, 0, 0], ["Ni", "2g", 0, 0, 0.1966], ["Ni", "2g", 0, 0, 0.3965], ["Ru", "1d", 0.5, 0.5, 0.5], ["Zn", "2h", 0.5, 0.5, 0.0983], ["Zn", "2h", 0.5, 0.5, 0.2953]], "relaxed_in": "r²SCAN", "starting_structure": "a calculated one from the Alexandria database"}, "ground_state": {"method": "r²SCAN", "program": "our DFT code", "energy_above_hull_meV_per_atom": 43, "magnetic_order": "ferromagnetic", "kind_of_order_is_decided_in_this_method": false}, "notes_on_the_results": {"notes": ["Within 1.5 eV of the Fermi level the density of states, per eV and atom and averaged over about 0.1 eV, is highest (2.79) at −1.10 eV. It stays above half of that from −2.53 to −0.83 eV, which reaches beyond those 1.5 eV. Within 1.5 eV of the Fermi level it is lowest (0.28) at the upper end of that range.", "The remaining notes are on the crystal's structure and ground state.", "The magnetic order is undecided, since the lowest states are too close to rank with confidence. DFT often gives a metal weak moments that the real one lacks, so this one's may not be real.", "The ground state leaves out spin–orbit coupling, which is strong on Ru, and can change or remove the moments, and with them the order and any gap."]}, "run_times": {"this_property": ["Our DFT code, r²SCAN single point with density of states, 3 runs (10 atoms, 2,500-point k-mesh for the density of states, spin-polarised): from 54 s (507 k-points) to 1.8 min (1,600 k-points) on 16 vCPUs (AMD EPYC), summing to 3.9 min."]}}